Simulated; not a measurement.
{"formula": "SrY5Te6", "space_group": "C2/m", "property": "orbital make-up of the electronic states", "method": {"name": "r²SCAN+rVV10, with Löwdin's projections of the states", "program": "our DFT code", "known_error": "In our tests on 61 crystals, our DFT code and VASP agreed within 0.05 eV on a centre and 1 point on a share nine times in ten, but another choice of orbitals often changes a share by 10 to 60% of itself, and typically moves a centre by 0.1 eV, or by 0.3 for an early metal's d and 0.7 for a metal's p."}, "notes": ["Our DFT code projects the states on free atoms' orbitals, made orthogonal by Löwdin's method, and our own script averages over energy, so counts and shares are approximate.", "A shell's centre is the mean energy of the middle 80% of its filled states, over all its element's atoms, and its marks are the means around their 10% and 90% points. Its count includes its share of the bonds, so a formally empty shell has one too.", "Energies are from the Fermi level, and states are counted down to −17 eV. A shell may have gaps between its marks, so its centre is a mean and needn't be a level. Weight in a distant band can pull a mark far out, and the centre too.", "Densities of states are of both spins, and are converged to about 5%, except beside narrow peaks and in dips. Those at the Fermi level are averaged over about 0.1 eV, so beside a steep edge they take in its tail.", "The rest of the states lies in shells that aren't named, such as most elements' outer s, or in no orbital, as between the atoms. Most metals' empty p shells aren't projected on, so their neighbours' counts and shares take in part of that weight.", "The empty d shell of Sr is projected on for the shares, and not for the counts.", "The d shells of Sr and Y are wide enough to take in part of the neighbours' states, so their weight in the filled states and at the Fermi level can be too high.", "These states are calculated without spin–orbit coupling, which would split Te 5p."], "structure": {"cell": {"a": 7.596, "b": 13.184, "c": 7.607, "beta": 109.57}, "sites": [["Sr", "2a", 0, 0, 0], ["Y", "2d", 0, 0.5, 0.5], ["Y", "4g", 0, 0.3334, 0], ["Y", "4h", 0, 0.1577, 0.5], ["Te", "4i", 0.2602, 0, 0.751], ["Te", "8j", 0.2423, 0.328, 0.7416]], "relaxed_in": "r²SCAN+rVV10", "starting_structure": "a calculated one from the Alexandria database"}, "values": {"filled_shells": {"Y 4d": {"electrons_per_atom": 2.3, "centre_eV": null, "lower_mark_eV": null, "upper_mark_eV": -0.3}, "Te 5s": {"electrons_per_atom": 1.6, "centre_eV": -12.86, "lower_mark_eV": -13.2, "upper_mark_eV": -12.7}, "Te 5p": {"electrons_per_atom": 4.6, "centre_eV": -4.54, "lower_mark_eV": -5.7, "upper_mark_eV": -3.5}}, "states_at_the_fermi_level_per_eV_per_atom": 0.47, "mean_states_per_eV_per_atom_in_ranges_from_the_fermi_level": {"−1.5 to 0 eV": 0.27, "−0.3 to 0 eV": 0.44, "0 to 0.3 eV": 0.52, "0 to 1.5 eV": 0.9}, "shares_at_the_fermi_level_percent": {"Y 4d": 78, "Te 5p": 7, "Sr 4d": 6, "Te 5s": 1, "the rest": 8}, "states_at_the_fermi_level_per_eV_per_atom_of_its_element": {"Sr 4d": 0.33, "Y 4d": 0.87, "Te 5s": 0.007, "Te 5p": 0.069}}, "ground_state": {"method": "r²SCAN+rVV10", "program": "our DFT code", "energy_above_hull_meV_per_atom": 47, "magnetic_order": "none"}, "notes_on_the_results": {"notes": ["Part of Y 4d lies far down, among the s bands, which pull its lower mark down to −9.2 eV, and can pull its centre too, which comes out at −3.30 eV, so neither is given as a value.", "Within 1.5 eV of the Fermi level the density of states, per eV and atom and averaged over about 0.1 eV, is highest (1.47) at the upper end of that range. Within 1.5 eV of the Fermi level it is lowest (0.067) at the lower end of that range."]}, "run_times": {"this_property": ["Our DFT code, r²SCAN+rVV10 single point with density of states, 2 runs (12 atoms, 180 k-points, 1,089-point k-mesh for the density of states): 67 to 80 s each on 16 vCPUs (AMD EPYC).", "Of these, the runs added for the analysis of the shells (methods run: r²SCAN+rVV10) used 18 vCPU-minutes.", "Of these, the runs added for the analysis of the Fermi level (methods run: r²SCAN+rVV10) used 21 vCPU-minutes.", "A calculation may also rest on runs that weren't added for it."]}}